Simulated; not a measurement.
{"film": "amorphous InGaZnO₄ (cooled at 270 K/ps)", "defect": "one added H", "method": "Plane-wave PAW DFT in VASP 6.6.1, with the potentials In_d, Ga_d_GW, Zn, O and H, at 450 eV, in a periodic amorphous cell of about 72 metal atoms, made self-consistent at the one k-point (¼, ¼, ¼). Each run begins with a rough one in PBEsol, which in a charged cell gives a BRMIX warning, as it starts from neutral atoms. Every run is a single point at a structure that r²SCAN relaxed in our DFT code, in a cell that a learned potential had quenched. A defect's structure is a minimum from a search about one site. It needn't be the lowest there, nor its charge the stable one. The cell has one defect for about 100 O, and a uniform background cancels any charge. Its O are matched to the perfect film's by the least movement, which also names any vacant site, and a distance from the defect is from the nearest of that site and its H. r²SCAN and LAK are meta-GGAs, and HSE06 is a screened hybrid. A quadrupole coupling, as NMR sees it, is C_Q = eQV_zz/h, where V_zz is the largest principal value in size of the electric field gradient at the nucleus, with the atoms at rest and no spin. η is that tensor's asymmetry, from 0 to 1, and near 1 the sign of C_Q means little. Q is 2.85783 for ²H, −25.58 for ¹⁷O, 772 for ¹¹⁵In, 107 for ⁷¹Ga and 122 for ⁶⁷Zn, in mb (Pyykkö, Mol. Phys. 116, 1328, 2018), the last good to 8%. The cores are frozen, so their polarisation is left out. The atoms described are any H, any hydroxyl's O, the nearest metal to any H on metal and, where electrons are trapped, the nearby metal or pair of metals whose spheres gain most s electrons in r²SCAN. Beside an H, those must also match the metals that hold the electrons in our DFT code. If that leaves no O or no metal, the most changed one is added, which is that within 4 Å whose 1s level the defect moves most, up or down. In, Ga and Zn count as bonded to O within 2.65, 2.35 and 2.5 Å, and to H within 2.45, 2.2 and 2.25, and H to O within 1.3.", "film's_making": "The film is modelled by 8 cubic, periodic and stoichiometric cells of 168 atoms, with no surface and no hydrogen of their own. A learned potential cooled each from a melt, at 270 K/ps from 1,900 to 700 K, at no pressure. r²SCAN relaxed the cells to zero pressure, though a cube keeps a shear stress of about 1 GPa, and aged them: it put a vacancy (neutral, and +2) or a proton at each O, or a hydride beside each metal atom, relaxed, undid that and relaxed again, and kept any form that was over 0.04 eV lower with no O–O or metal–metal bond. A wider search can still find lower ones. A sputtered or ALD film isn't made so, and its structure may differ.", "known_errors": "Against PySCF's r²SCAN with all electrons in 11 small molecules, the gradients at In, Ga and Zn were on average 10 to 12% too small with the usual potentials, and 2 to 4% with semicore ones, which free the next s and p shells. With either they were about 4% too small at O, and 3% too large at H. In four cells of amorphous InGaZnO₄, semicore potentials raised In's by 10%, Ga's by 9% and Zn's by 4%. No value here is corrected for that. In five defects' cells with the usual potentials, a cutoff of 600 eV or four k-points moved an element's in r²SCAN by under 1% on average. No larger cell was tried, and no second code has repeated a film.", "lab_check": "Against seven measured couplings of Zn, Ga and O in crystalline oxides and hydroxides, r²SCAN's median miss was 20%, which misses our bar of 15%, LAK's 20% and HSE06's 18%. r²SCAN's were 20 to 26% too small at three Ga, 43% at the one Zn, and up to 17% too large at three O. With semicore potentials, which we tried afterwards, its median miss was 18%. We found none at In or H, or in a film.", "series": "Quadrupole couplings: added H atoms in amorphous InGaZnO₄ (cooled at 270 K/ps)", "cell": {"name": "cell 2, site 107", "atoms_with_no_defect": "In24 Ga24 Zn24 O96", "side_Å": 13.05, "film's_density_g/cm³": 5.75}, "charge": "+1", "hydrogen_is": "a hydroxyl", "atoms_within_4_Å_of_the_defect_or_described_below,_by_their_numbers_in_this_cell,_xyz_in_Å": "H 168: 0.00 0.00 0.00; O 119: -0.42 -0.15 -0.88; O 107: 1.15 0.93 0.75; Zn 71: -2.22 -0.34 -0.48; Zn 60: 1.09 -0.49 -2.07; Ga 35: 1.08 2.07 -0.77; Ga 44: 2.69 -0.22 0.79; O 115: 2.77 -0.82 -0.98; O 106: -2.40 -1.74 0.86; O 75: -1.48 2.06 1.82; O 74: -0.51 3.02 -0.77; In 14: 0.52 1.64 2.70; O 113: 2.14 -1.63 1.88; O 77: 1.58 1.46 -2.50; O 128: 0.11 -3.37 0.12; O 95: -0.50 -0.36 -3.69; Ga 41: 1.63 -3.25 1.14; Ga 25: -1.57 -3.41 0.91; Ga 40: -1.04 3.68 0.91; O 90: 1.50 -2.15 -2.95; O 102: -3.89 0.44 -0.76; O 89: 2.41 3.18 -0.13", "about_this_form": ["A wider search in r²SCAN has since found a lower form at this site and charge."], "nuclei": [{"nucleus": "²H of atom 168", "is": "a hydroxyl's H", "neighbours_(and_how_many_O_each_metal_has)": "nearest O at 0.983 and 1.66 Å; its O has Zn at 1.86 Å (3 O), Zn at 1.96 Å (5 O)", "C_Q_MHz": {"r²SCAN": 0.231, "LAK": 0.229, "HSE06": 0.233}, "η": {"r²SCAN": 0.11, "LAK": 0.11, "HSE06": 0.11}}, {"nucleus": "¹⁷O of atom 119", "is": "a hydroxyl's O", "neighbours_(and_how_many_O_each_metal_has)": "Zn at 1.86 Å (3 O), Zn at 1.96 Å (5 O); H at 0.983 Å", "from_the_defect_Å": 0.98, "in_the_perfect_film": "Zn at 1.84 Å (3 O), Ga at 1.89 Å (5 O), Zn at 1.92 Å (4 O)", "moved_from_there_Å": 0.65, "in_the_perfect_film_in_r²SCAN": {"C_Q_MHz": 4.93, "η": 0.69}, "C_Q_MHz": {"r²SCAN": 6.3, "LAK": 6.1, "HSE06": 6.45}, "η": {"r²SCAN": 0.34, "LAK": 0.45, "HSE06": 0.34}}, {"nucleus": "⁷¹Ga of atom 35", "is": "the most changed metal within 4 Å", "neighbours": "O at 1.85, 1.85, 1.90 and 1.90 Å; nearest metal Zn at 2.87 Å", "from_the_defect_Å": 2.46, "in_the_perfect_film": "O at 1.89, 1.89, 1.92, 1.97 and 2.06 Å; nearest metal Zn at 2.70 Å", "moved_from_there_Å": 0.35, "in_the_perfect_film_in_r²SCAN": {"C_Q_MHz": -20.8, "η": 0.46}, "C_Q_MHz": {"r²SCAN": -6.8, "LAK": -6.9, "HSE06": 7.1}, "η": {"r²SCAN": 0.97, "LAK": 1.0, "HSE06": 0.98}}], "other_atoms_within_4_Å": {"columns": "the atom (and its neighbours), its distance from the defect in Å, C_Q in MHz in the perfect film in r²SCAN, the same here in r²SCAN, LAK and HSE06, and η here in r²SCAN", "rows": ["O 107 (InGa2) 1.66 5.60 5.12 4.86 5.30 0.30", "Zn 71 (3 O) 2.30 47.6 54.4 55.2 54.9 0.40", "Zn 60 (5 O, was 4 O) 2.39 23.2 -16.4 -16.6 -17.0 0.84", "Ga 44 (4 O) 2.81 8.3 -12.0 -12.2 -12.3 0.94", "O 115 (GaZn3, was GaZn2) 3.05 3.52 -3.11 -3.04 -3.22 0.68", "O 106 (Ga2Zn) 3.09 5.36 4.69 4.25 4.91 0.63", "O 75 (InGa2) 3.12 3.59 3.90 3.68 4.03 0.56", "O 74 (Ga3) 3.15 5.74 6.10 5.65 6.34 0.18", "In 14 (5 O) 3.21 420 367 360 386 0.20", "O 113 (InGa2) 3.28 5.02 5.47 5.03 5.74 0.37", "O 77 (InGaZn2) 3.29 2.81 -3.81 -3.69 -3.93 0.72", "O 128 (Ga2Zn) 3.38 5.47 5.69 5.22 5.90 0.46", "O 95 (In2GaZn, was In2Ga) 3.74 5.56 4.87 4.54 5.09 0.44", "Ga 41 (4 O) 3.81 -9.5 -8.9 -8.9 -9.2 0.27", "Ga 25 (4 O) 3.86 -9.1 11.4 11.4 11.9 0.89", "Ga 40 (4 O) 3.93 20.3 -21.5 -21.6 -22.7 0.72", "O 90 (InGaZn2) 3.94 3.57 3.76 3.46 3.94 0.62", "O 102 (InGaZn2, was InGaZn) 3.99 4.28 3.80 3.58 3.93 0.74", "O 89 (InGa2) 3.99 -3.39 -2.93 -2.82 -3.00 0.45"]}, "run_times": ["r²SCAN ground state, with core levels and field gradients, in VASP, 2 runs (168 to 169 atoms): 747 to 799 s each on 16 vCPUs (AMD EPYC).", "LAK ground state, with core levels and field gradients, in VASP (169 atoms): 826 s on 16 vCPUs (AMD EPYC).", "HSE06 ground state, with core levels and field gradients, in VASP (169 atoms): 2,058 s on 16 vCPUs (Intel Xeon)."]}